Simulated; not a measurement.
{"material": "Ni(001) on V-ended V₃Si(111) (A15 structure)", "family": "metal films on ceramics with which they would react", "design": {"metal": "Ni(001)", "substrate": "V3Si(111):V"}, "interface": "Ni(001) on V-ended V₃Si(111) (A15 structure)", "metal_structure": "fcc", "model": "A clean film on a clean face, at 0 K. It is strained to a common cell with at least six of its atoms to a layer, and never to a smaller one or a multiple of that, even where the two lattices match, so it usually meets the face at many different sites. The work of adhesion is the work to part them, or twice the metal's surface energy if that is less. The contact angle follows from it by the Young–Dupré equation.", "method": "r²SCAN+rVV10 with PAW at 450 eV, in the DFT code. The learned potential PET-MAD searched for the face's reconstruction and the film's placing, and DFT relaxed the lowest that it found, with the ceramic's lower half held and the film's outer layers rigid. There is no dipole correction. Each material's crystal and surface energy, and an insulator's band edges, were calculated once beforehand, and aren't among this design's timed runs.", "check_against_measurements": {"summary": "This method failed its check. On 45 pairs that would react, changes in the work of adhesion were 1.3 J/m² from those of liquid drops, mostly read at second hand, where 0.45 was allowed and predicting none gives 0.94. Under half of the large changes had the right sign. The drops' works were divided by 0.78, for temperature. A real drop lies on the products of its reaction, while this film lies on the unreacted crystal. The angle was not scored, and the height and any barrier are unchecked.", "properties": {}}, "known_limit": "The work to part is the strained film's, while the metal's surface energy is the unstrained one. The contact angle, the cap on the work of adhesion and any interface energy therefore mix the two, and may be biased where the strain changes the film's area by over 5%, as it does in this cell. The size of that bias wasn't calculated.", "warnings": ["This face's ending names its highest atoms, or an ionic crystal's highest cation, which needn't make up its whole outer plane.", "The pair was screened for reactions by a potential with no spin, which can miss this metal's."], "caution": "Some of these results are doubtful; see the notes after them.", "work_of_adhesion_J_per_m2": 4.79, "work_to_part_J_per_m2": 4.79, "work_to_part_before_sides_relax_J_per_m2": 5.82, "work_to_part_by_PET_MAD_J_per_m2": 4.71, "given_back_as_sides_relax_J_per_m2": {"film": 0.85, "ceramic": 0.18}, "contact_angle_degrees": 50, "metal_surface_energy_J_per_m2": 2.91, "ceramic_surface_energy_mean_of_both_faces_J_per_m2": 2.97, "first_layer_above_highest_ceramic_atom_angstrom": 1.31, "first_layer_to_nearest_ceramic_atom": {"Ni–V": {"least_angstrom": 2.15, "mean_angstrom": 2.36, "film_atoms": 20, "film_atoms_near_the_least": 17, "near_means_within_angstrom": 0.35}, "Ni–Si": {"least_angstrom": 2.31, "mean_angstrom": 3.33, "film_atoms": 20, "film_atoms_near_the_least": 6, "near_means_within_angstrom": 0.35}}, "in_the_top_angstrom_of_a_cell_of_the_bare_face": "3 V and 1 Si", "area_angstrom2": 113.2, "film_principal_strains": [-0.0103, -0.0477], "angle_as_laid_between_film_shortest_in_plane_bond_and_face_shortest_repeat_degrees": 13.9, "k_mesh": [4, 2, 1], "crystals": ["V₃Si is indexed in Pm-3n, with a = 4.668 Å, as DFT relaxed it. It started from the Crystallography Open Database's entry 2300555, which PET-MAD relaxed first."], "structure_relaxed_by_PET_MAD": {"cell_angstrom": [[6.602, 0.0, 0.0], [3.301, 17.153, 0.0], [0.0, 0.0, 27.861]], "elements": ["V", "V", "V", "V", "V", "V", "V", "V", "V", "Si", "Si", "Si", "V", "V", "V", "V", "V", "V", "V", "V", "V", "Si", "Si", "Si", "V", "V", "V", "V", "V", "V", "V", "V", "V", "Si", "Si", "Si", "V", "V", "V", "V", "V", "V", "V", "V", "V", "Si", "Si", "Si", "V", "V", "V", "V", "V", "V", "V", "V", "V", "Si", "Si", "Si", "V", "V", "V", "V", "V", "V", "V", "V", "V", "Si", "Si", "Si", "V", "V", "V", "V", "V", "V", "V", "V", "V", "Si", "Si", "Si", "V", "V", "V", "V", "V", "V", "V", "V", "V", "Si", "Si", "Si", "Ni", "Ni", "Ni", "Ni", "Ni", "Ni", "Ni", "Ni", "Ni", "Ni", "Ni", "Ni", "Ni", "Ni", "Ni", "Ni", "Ni", "Ni", "Ni", "Ni", "Ni", "Ni", "Ni", "Ni", "Ni", "Ni", "Ni", "Ni", "Ni", "Ni", "Ni", "Ni", "Ni", "Ni", "Ni", "Ni", "Ni", "Ni", "Ni", "Ni", "Ni", "Ni", "Ni", "Ni", "Ni", "Ni", "Ni", "Ni", "Ni", "Ni", "Ni", "Ni", "Ni", "Ni", "Ni", "Ni", "Ni", "Ni", "Ni", "Ni", "Ni", "Ni", "Ni", "Ni", "Ni", "Ni", "Ni", "Ni", "Ni", "Ni", "Ni", "Ni", "Ni", "Ni", "Ni", "Ni", "Ni", "Ni", "Ni", "Ni"], "positions_angstrom": [[7.174, 13.665, 15.318], [0.792, 2.36, 15.29], [3.968, 8.047, 15.303], [5.039, 15.564, 15.288], [5.146, 4.17, 15.385], [8.128, 9.491, 15.536], [7.589, 16.444, 15.263], [7.684, 5.353, 15.343], [4.067, 10.917, 15.539], [3.294, 17.202, 14.718], [3.359, 5.769, 14.516], [6.534, 11.325, 14.753], [9.063, 14.694, 14.21], [2.52, 3.322, 14.251], [5.68, 9.046, 14.058], [4.858, 13.385, 14.254], [4.949, 1.991, 14.283], [1.652, 7.687, 14.022], [2.425, 11.865, 14.166], [2.552, 0.411, 13.912], [5.873, 6.217, 14.026], [6.596, 15.18, 13.338], [6.654, 3.847, 13.385], [3.256, 9.571, 13.408], [4.08, 15.694, 12.749], [4.148, 4.247, 12.748], [7.382, 9.984, 12.766], [4.956, 0.037, 12.77], [1.651, 5.769, 12.691], [4.911, 11.469, 12.786], [7.436, 12.807, 12.788], [0.846, 1.455, 12.737], [4.167, 7.2, 12.682], [3.279, 13.331, 12.108], [3.335, 1.925, 12.069], [6.6, 7.647, 12.025], [5.768, 16.685, 11.374], [5.799, 5.258, 11.378], [2.468, 10.971, 11.39], [8.263, 15.231, 11.387], [1.679, 3.798, 11.377], [4.936, 9.547, 11.388], [5.738, 13.796, 11.384], [5.789, 2.392, 11.404], [2.464, 8.114, 11.373], [-0.01, 0.002, 10.718], [3.315, 5.715, 10.703], [6.591, 11.432, 10.725], [4.126, 11.912, 10.025], [4.126, 0.476, 10.025], [7.427, 6.194, 10.025], [8.253, 13.341, 10.025], [1.65, 1.906, 10.025], [4.952, 7.624, 10.025], [4.126, 14.771, 10.025], [4.126, 3.335, 10.025], [7.427, 9.053, 10.025], [6.602, 15.247, 9.377], [6.602, 3.812, 9.377], [3.301, 9.53, 9.377], [5.755, 12.909, 8.697], [5.755, 1.474, 8.697], [2.454, 7.191, 8.697], [5.001, 17.15, 8.696], [5.001, 5.715, 8.696], [8.302, 11.433, 8.696], [9.051, 15.682, 8.696], [2.449, 4.247, 8.696], [5.75, 9.965, 8.696], [3.301, 13.341, 8.047], [3.301, 1.906, 8.047], [6.602, 7.624, 8.047], [7.509, 13.819, 7.311], [0.906, 2.384, 7.311], [4.208, 8.101, 7.311], [4.912, 15.176, 7.311], [4.912, 3.741, 7.311], [8.213, 9.459, 7.311], [7.386, 16.746, 7.31], [7.386, 5.311, 7.31], [4.085, 11.029, 7.31], [6.602, 0.0, 6.842], [3.301, 5.718, 6.842], [6.602, 11.436, 6.842], [9.188, 14.87, 6.089], [2.586, 3.434, 6.089], [5.887, 9.152, 6.089], [4.981, 13.197, 6.089], [4.981, 1.762, 6.089], [1.68, 7.479, 6.089], [2.335, 11.959, 6.088], [2.335, 0.524, 6.088], [5.636, 6.241, 6.088], [6.601, 15.247, 5.5], [6.601, 3.812, 5.5], [3.3, 9.529, 5.5], [6.107, 5.569, 17.055], [3.802, 3.069, 16.841], [2.95, 1.232, 15.965], [4.692, 7.558, 17.352], [3.523, 5.475, 16.765], [1.612, 3.963, 17.016], [6.155, 2.812, 17.12], [5.02, 0.764, 16.978], [7.853, 14.368, 17.221], [5.665, 12.241, 16.692], [3.279, 9.466, 17.152], [2.033, 7.38, 16.748], [6.501, 7.599, 15.872], [6.382, 16.269, 17.197], [4.953, 14.393, 17.169], [3.177, 13.199, 16.211], [8.069, 11.497, 16.716], [5.914, 9.785, 16.678], [4.284, 17.737, 16.904], [9.584, 15.794, 16.654], [6.421, 4.199, 18.924], [4.732, 2.442, 18.916], [3.077, 0.791, 18.762], [6.532, 7.555, 18.739], [4.692, 5.865, 18.924], [3.113, 4.137, 18.849], [1.432, 2.418, 18.786], [-0.215, 0.767, 18.892], [8.036, 12.72, 18.839], [6.388, 11.09, 18.746], [4.827, 9.35, 18.898], [3.006, 7.658, 18.91], [1.522, 5.846, 18.659], [8.11, 16.203, 18.826], [6.382, 14.473, 18.954], [4.72, 12.708, 18.838], [3.076, 11.075, 18.799], [1.336, 9.383, 18.486], [4.658, 16.183, 18.828], [3.098, 14.406, 18.756], [4.741, 4.174, 20.628], [3.091, 2.459, 20.628], [1.44, 0.743, 20.628], [4.741, 7.604, 20.628], [3.091, 5.889, 20.628], [1.44, 4.174, 20.628], [6.392, 2.459, 20.628], [4.741, 0.743, 20.628], [6.392, 12.75, 20.628], [4.741, 11.035, 20.628], [3.091, 9.32, 20.628], [1.44, 7.604, 20.628], [6.392, 5.889, 20.628], [6.392, 16.181, 20.628], [4.741, 14.466, 20.628], [3.091, 12.75, 20.628], [8.042, 11.035, 20.628], [6.392, 9.32, 20.628], [3.091, 16.181, 20.628], [8.042, 14.466, 20.628], [6.392, 4.174, 22.361], [4.742, 2.459, 22.361], [3.091, 0.743, 22.361], [6.392, 7.604, 22.361], [4.742, 5.889, 22.361], [3.091, 4.174, 22.361], [1.44, 2.459, 22.361], [-0.21, 0.743, 22.361], [8.042, 12.75, 22.361], [6.392, 11.035, 22.361], [4.742, 9.32, 22.361], [3.091, 7.604, 22.361], [1.44, 5.889, 22.361], [8.042, 16.181, 22.361], [6.392, 14.466, 22.361], [4.742, 12.75, 22.361], [3.091, 11.035, 22.361], [1.44, 9.32, 22.361], [4.742, 16.181, 22.361], [3.091, 14.466, 22.361]]}, "structure_relaxed_by_DFT": {"cell_angstrom": [[6.602, 0.0, 0.0], [3.301, 17.153, 0.0], [0.0, 0.0, 27.861]], "elements": ["V", "V", "V", "V", "V", "V", "V", "V", "V", "Si", "Si", "Si", "V", "V", "V", "V", "V", "V", "V", "V", "V", "Si", "Si", "Si", "V", "V", "V", "V", "V", "V", "V", "V", "V", "Si", "Si", "Si", "V", "V", "V", "V", "V", "V", "V", "V", "V", "Si", "Si", "Si", "V", "V", "V", "V", "V", "V", "V", "V", "V", "Si", "Si", "Si", "V", "V", "V", "V", "V", "V", "V", "V", "V", "Si", "Si", "Si", "V", "V", "V", "V", "V", "V", "V", "V", "V", "Si", "Si", "Si", "V", "V", "V", "V", "V", "V", "V", "V", "V", "Si", "Si", "Si", "Ni", "Ni", "Ni", "Ni", "Ni", "Ni", "Ni", "Ni", "Ni", "Ni", "Ni", "Ni", "Ni", "Ni", "Ni", "Ni", "Ni", "Ni", "Ni", "Ni", "Ni", "Ni", "Ni", "Ni", "Ni", "Ni", "Ni", "Ni", "Ni", "Ni", "Ni", "Ni", "Ni", "Ni", "Ni", "Ni", "Ni", "Ni", "Ni", "Ni", "Ni", "Ni", "Ni", "Ni", "Ni", "Ni", "Ni", "Ni", "Ni", "Ni", "Ni", "Ni", "Ni", "Ni", "Ni", "Ni", "Ni", "Ni", "Ni", "Ni", "Ni", "Ni", "Ni", "Ni", "Ni", "Ni", "Ni", "Ni", "Ni", "Ni", "Ni", "Ni", "Ni", "Ni", "Ni", "Ni", "Ni", "Ni", "Ni", "Ni"], "positions_angstrom": [[7.146, 13.671, 15.32], [0.822, 2.386, 15.298], [3.902, 8.033, 15.291], [5.067, 15.581, 15.287], [5.186, 4.199, 15.467], [8.146, 9.512, 15.437], [7.609, 16.414, 15.26], [7.657, 5.295, 15.273], [4.101, 10.877, 15.52], [3.306, 17.199, 14.666], [3.36, 5.752, 14.498], [6.537, 11.331, 14.703], [9.068, 14.694, 14.196], [2.522, 3.333, 14.202], [5.667, 9.062, 14.032], [4.862, 13.37, 14.232], [4.951, 1.984, 14.309], [1.651, 7.671, 13.998], [2.428, 11.867, 14.14], [2.541, 0.395, 13.875], [5.84, 6.211, 13.989], [6.601, 15.175, 13.315], [6.628, 3.836, 13.377], [3.252, 9.571, 13.38], [4.107, 15.688, 12.732], [4.155, 4.238, 12.736], [7.397, 9.979, 12.742], [4.948, 0.017, 12.758], [1.638, 5.75, 12.678], [4.896, 11.454, 12.765], [7.424, 12.827, 12.775], [0.844, 1.486, 12.722], [4.16, 7.213, 12.676], [3.284, 13.335, 12.079], [3.341, 1.917, 12.041], [6.601, 7.646, 12.0], [5.762, 16.693, 11.378], [5.786, 5.259, 11.38], [2.456, 10.987, 11.387], [8.273, 15.237, 11.384], [1.691, 3.801, 11.375], [4.954, 9.552, 11.387], [5.746, 13.782, 11.38], [5.787, 2.373, 11.404], [2.459, 8.091, 11.364], [-0.008, 0.002, 10.708], [3.316, 5.713, 10.696], [6.593, 11.429, 10.709], [4.126, 11.912, 10.025], [4.126, 0.476, 10.025], [7.427, 6.194, 10.025], [8.253, 13.341, 10.025], [1.65, 1.906, 10.025], [4.952, 7.624, 10.025], [4.126, 14.771, 10.025], [4.126, 3.335, 10.025], [7.427, 9.053, 10.025], [6.602, 15.247, 9.377], [6.602, 3.812, 9.377], [3.301, 9.53, 9.377], [5.755, 12.909, 8.697], [5.755, 1.474, 8.697], [2.454, 7.191, 8.697], [5.001, 17.15, 8.696], [5.001, 5.715, 8.696], [8.302, 11.433, 8.696], [9.051, 15.682, 8.696], [2.449, 4.247, 8.696], [5.75, 9.965, 8.696], [3.301, 13.341, 8.047], [3.301, 1.906, 8.047], [6.602, 7.624, 8.047], [7.509, 13.819, 7.311], [0.906, 2.384, 7.311], [4.208, 8.101, 7.311], [4.912, 15.176, 7.311], [4.912, 3.741, 7.311], [8.213, 9.459, 7.311], [7.386, 16.746, 7.31], [7.386, 5.311, 7.31], [4.085, 11.029, 7.31], [6.602, 0.0, 6.842], [3.301, 5.718, 6.842], [6.602, 11.436, 6.842], [9.188, 14.87, 6.089], [2.586, 3.434, 6.089], [5.887, 9.152, 6.089], [4.981, 13.197, 6.089], [4.981, 1.762, 6.089], [1.68, 7.479, 6.089], [2.335, 11.959, 6.088], [2.335, 0.524, 6.088], [5.636, 6.241, 6.088], [6.601, 15.247, 5.5], [6.601, 3.812, 5.5], [3.3, 9.529, 5.5], [6.201, 5.691, 17.102], [3.712, 3.041, 16.835], [2.94, 1.152, 15.945], [4.717, 7.588, 17.336], [3.516, 5.512, 16.787], [1.531, 4.06, 17.074], [6.152, 2.712, 17.132], [4.966, 0.736, 17.026], [7.87, 14.376, 17.217], [5.705, 12.235, 16.708], [3.232, 9.439, 17.161], [1.952, 7.384, 16.807], [6.49, 7.606, 15.795], [6.375, 16.236, 17.219], [4.926, 14.373, 17.169], [3.156, 13.175, 16.22], [8.086, 11.453, 16.747], [5.936, 9.77, 16.705], [4.292, 17.739, 16.947], [9.582, 15.821, 16.657], [6.39, 4.187, 18.907], [4.712, 2.448, 18.932], [3.071, 0.781, 18.774], [6.508, 7.585, 18.778], [4.698, 5.881, 18.926], [3.113, 4.153, 18.855], [1.437, 2.422, 18.795], [-0.22, 0.767, 18.92], [8.023, 12.727, 18.858], [6.386, 11.07, 18.775], [4.8, 9.349, 18.903], [3.033, 7.648, 18.912], [1.5, 5.869, 18.762], [8.113, 16.194, 18.842], [6.378, 14.476, 18.948], [4.733, 12.713, 18.86], [3.083, 11.093, 18.799], [1.361, 9.373, 18.575], [4.655, 16.174, 18.846], [3.1, 14.403, 18.771], [4.737, 4.176, 20.643], [3.087, 2.461, 20.643], [1.436, 0.745, 20.643], [4.737, 7.606, 20.643], [3.087, 5.891, 20.643], [1.436, 4.176, 20.643], [6.388, 2.461, 20.643], [4.737, 0.745, 20.643], [6.388, 12.752, 20.643], [4.737, 11.037, 20.643], [3.087, 9.322, 20.643], [1.436, 7.606, 20.643], [6.388, 5.891, 20.643], [6.388, 16.183, 20.643], [4.737, 14.468, 20.643], [3.087, 12.752, 20.643], [8.039, 11.037, 20.643], [6.388, 9.322, 20.643], [3.087, 16.183, 20.643], [8.039, 14.468, 20.643], [6.388, 4.176, 22.376], [4.738, 2.461, 22.376], [3.087, 0.745, 22.376], [6.388, 7.606, 22.376], [4.738, 5.891, 22.376], [3.087, 4.176, 22.376], [1.436, 2.461, 22.376], [-0.214, 0.745, 22.376], [8.039, 12.752, 22.376], [6.388, 11.037, 22.376], [4.738, 9.322, 22.376], [3.087, 7.606, 22.376], [1.436, 5.891, 22.376], [8.039, 16.183, 22.376], [6.388, 14.468, 22.376], [4.738, 12.752, 22.376], [3.087, 11.037, 22.376], [1.436, 9.322, 22.376], [4.738, 16.183, 22.376], [3.087, 14.468, 22.376]]}, "notes_on_the_results": {"warnings": ["The first layer's atoms have moved sideways against one another by 0.9 Å in rms, so that layer has turned or rearranged under the rest of the film, and the results are for that structure. In PET-MAD this placing takes 4.71 J/m² to part, against a median of 4.54 for all 16.", "Some of the ceramic's atoms have moments in the joined cell, so its bare slab was relaxed with spin too, from those moments. That lowered it by 0.10 J/m², with moments that ended at up to 1.60 μB. The work to part allows for this, though only roughly, since the two cells' moments needn't be arranged alike. The ceramic's surface energy doesn't.", "Relaxed from where they part, the two sides would give 4.96 J/m². The work to part is less, since a side lies lower when it's relaxed as it was first made.", "In every placing that PET-MAD tried, some atom left its layer, so this interface is not abrupt.", "By PET-MAD's energies of known phases, these two would react, by 0.24 eV an atom. This is their contact before any new phase has grown."]}, "run_times": ["search of a film's placings with PET-MAD (176 atoms): 334 s on 16 vCPUs (Intel Xeon).", "r²SCAN+rVV10 relaxation of a slab (176 atoms): 1,794 s on 60 vCPUs (AMD EPYC).", "r²SCAN+rVV10 relaxation of a slab, 7 runs (80 to 96 atoms): 141 to 5,412 s each on 16 vCPUs (AMD EPYC, Intel Xeon)."]}